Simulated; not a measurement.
{"material": "Be(0001) on Ti-ended TiB₂(0001) (aluminium diboride structure)", "family": "metal films on borides", "design": {"metal": "Be(0001)", "substrate": "TiB2(0001):Ti"}, "interface": "Be(0001) on Ti-ended TiB₂(0001) (aluminium diboride structure)", "metal_structure": "hcp", "model": "A clean film on a clean face, at 0 K. It is strained to a common cell with at least six of its atoms to a layer, and never to a smaller one or a multiple of that, even where the two lattices match, so it usually meets the face at many different sites. The work of adhesion is the work to part them, or twice the metal's surface energy if that is less. The contact angle follows from it by the Young–Dupré equation.", "method": "r²SCAN+rVV10 with PAW at 450 eV, in the DFT code. The learned potential PET-MAD searched for the face's reconstruction and the film's placing, and DFT relaxed the lowest that it found, with the ceramic's lower half held and the film's outer layers rigid. There is no dipole correction. Each material's crystal and surface energy, and an insulator's band edges, were calculated once beforehand, and aren't among this design's timed runs.", "check_against_measurements": {"summary": "The work of adhesion was compared with published wetting, mostly read at second hand (Samsonov 1973, Passerone 2006 and 2007, and others). Nearly all is of liquid drops, whose works were divided by 0.78, the median ratio of the liquids' measured tensions to the calculated surface energies. On 18 pairs, changes were 1.21 J/m² off, against 1.36 for predicting none. All 18 were calculated to wet fully, though 13 were measured at over 90°, perhaps on oxidised faces. Each value is then twice the metal's surface energy, whatever the substrate. With one disputed pair, Cu on TiB₂, the method is no better than predicting no change. The height is unchecked. Those pairs are all on TiB₂, ZrB₂ and HfB₂, so the other borides are unchecked, as are films of Sb, Bi and compounds.", "properties": {"work of adhesion": {"bar": "missed, with an error in a change of 1.21 J/m² where at most 0.45 was allowed, and 55% of signs right where 80% were needed", "least_change_taken_as_resolved": "1.3 J/m²"}}}, "work_of_adhesion_J_per_m2": 3.99, "work_to_part_J_per_m2": 4.56, "work_to_part_before_sides_relax_J_per_m2": 4.87, "work_to_part_by_PET_MAD_J_per_m2": 4.18, "contact_angle_degrees": 0, "metal_surface_energy_J_per_m2": 1.99, "ceramic_surface_energy_mean_of_both_faces_J_per_m2": 4.68, "first_layer_above_highest_ceramic_atom_angstrom": 2.07, "first_layer_to_nearest_ceramic_atom": {"Be–Ti": {"least_angstrom": 2.37, "mean_angstrom": 2.49}, "Be–B": {"least_angstrom": 3.69, "mean_angstrom": 3.8}}, "area_angstrom2": 31.6, "film_principal_strains": [0.011, 0.011], "angle_as_laid_between_film_shortest_in_plane_bond_and_face_shortest_repeat_degrees": 19.1, "k_mesh": [5, 5, 1], "structure_relaxed_by_PET_MAD": {"cell_angstrom": [[6.045, 0.0, 0.0], [3.023, 5.235, 0.0], [0.0, 0.0, 26.572]], "elements": ["Ti", "Ti", "Ti", "Ti", "B", "B", "B", "B", "B", "B", "B", "B", "Ti", "Ti", "Ti", "Ti", "B", "B", "B", "B", "B", "B", "B", "B", "Ti", "Ti", "Ti", "Ti", "B", "B", "B", "B", "B", "B", "B", "B", "Be", "Be", "Be", "Be", "Be", "Be", "Be", "Be", "Be", "Be", "Be", "Be", "Be", "Be", "Be", "Be", "Be", "Be", "Be", "Be", "Be", "Be", "Be", "Be", "Be", "Be", "Be", "Be"], "positions_angstrom": [[3.026, 5.242, 13.403], [1.514, 2.62, 13.576], [6.054, 5.23, 13.404], [4.53, 2.619, 13.405], [3.021, 3.487, 11.879], [1.509, 0.879, 11.879], [6.052, 3.492, 11.879], [4.535, 0.874, 11.867], [4.535, 4.364, 11.872], [3.017, 1.745, 11.879], [7.562, 4.359, 11.878], [6.048, 1.752, 11.878], [0.001, 0.001, 10.262], [1.512, 2.619, 10.271], [3.023, 0.001, 10.262], [4.534, 2.619, 10.262], [3.022, 3.49, 8.652], [1.511, 0.872, 8.652], [6.045, 3.49, 8.652], [4.534, 0.872, 8.652], [4.534, 4.363, 8.652], [3.023, 1.745, 8.652], [7.556, 4.363, 8.652], [6.045, 1.745, 8.652], [0.0, 0.0, 6.996], [1.511, 2.618, 6.996], [3.022, 0.0, 6.996], [4.534, 2.618, 6.996], [3.022, 3.49, 5.5], [1.511, 0.872, 5.5], [6.045, 3.49, 5.5], [4.534, 0.872, 5.5], [4.534, 4.363, 5.5], [3.023, 1.745, 5.5], [7.556, 4.363, 5.5], [6.045, 1.745, 5.5], [3.57, 3.456, 15.599], [5.791, 3.974, 15.597], [6.28, 6.464, 15.576], [7.874, 4.816, 15.573], [8.499, 7.021, 15.577], [10.275, 5.632, 15.601], [7.55, 2.604, 15.948], [7.123, 7.354, 17.44], [6.231, 2.85, 17.521], [6.676, 5.097, 17.436], [8.422, 3.624, 17.522], [8.854, 5.837, 17.44], [4.528, 4.35, 17.485], [11.02, 6.575, 17.522], [3.662, 3.353, 19.287], [5.821, 4.1, 19.287], [6.252, 6.344, 19.287], [7.98, 4.848, 19.287], [8.411, 7.092, 19.287], [10.138, 5.596, 19.287], [7.548, 2.605, 19.287], [7.116, 7.341, 21.072], [6.252, 2.854, 21.072], [6.684, 5.098, 21.072], [8.411, 3.602, 21.072], [8.843, 5.846, 21.072], [4.525, 4.35, 21.072], [11.002, 6.594, 21.072]]}, "structure_relaxed_by_DFT": {"cell_angstrom": [[6.045, 0.0, 0.0], [3.023, 5.235, 0.0], [0.0, 0.0, 26.572]], "elements": ["Ti", "Ti", "Ti", "Ti", "B", "B", "B", "B", "B", "B", "B", "B", "Ti", "Ti", "Ti", "Ti", "B", "B", "B", "B", "B", "B", "B", "B", "Ti", "Ti", "Ti", "Ti", "B", "B", "B", "B", "B", "B", "B", "B", "Be", "Be", "Be", "Be", "Be", "Be", "Be", "Be", "Be", "Be", "Be", "Be", "Be", "Be", "Be", "Be", "Be", "Be", "Be", "Be", "Be", "Be", "Be", "Be", "Be", "Be", "Be", "Be"], "positions_angstrom": [[3.019, 5.236, 13.393], [1.509, 2.616, 13.533], [6.047, 5.232, 13.393], [4.53, 2.613, 13.393], [3.021, 3.484, 11.892], [1.506, 0.874, 11.893], [6.048, 3.491, 11.893], [4.532, 0.871, 11.869], [4.532, 4.361, 11.87], [3.016, 1.742, 11.892], [7.559, 4.358, 11.891], [6.044, 1.748, 11.891], [-0.001, -0.0, 10.269], [1.511, 2.617, 10.283], [3.022, -0.001, 10.269], [4.533, 2.617, 10.269], [3.022, 3.49, 8.652], [1.511, 0.872, 8.652], [6.045, 3.49, 8.652], [4.534, 0.872, 8.652], [4.534, 4.363, 8.652], [3.023, 1.745, 8.652], [7.556, 4.363, 8.652], [6.045, 1.745, 8.652], [0.0, 0.0, 6.996], [1.511, 2.618, 6.996], [3.022, 0.0, 6.996], [4.534, 2.618, 6.996], [3.022, 3.49, 5.5], [1.511, 0.872, 5.5], [6.045, 3.49, 5.5], [4.534, 0.872, 5.5], [4.534, 4.363, 5.5], [3.023, 1.745, 5.5], [7.556, 4.363, 5.5], [6.045, 1.745, 5.5], [3.571, 3.454, 15.567], [5.788, 3.975, 15.565], [6.284, 6.463, 15.544], [7.871, 4.819, 15.541], [8.5, 7.016, 15.542], [10.274, 5.633, 15.567], [7.552, 2.609, 15.903], [7.117, 7.359, 17.421], [6.237, 2.85, 17.505], [6.677, 5.092, 17.419], [8.418, 3.626, 17.506], [8.86, 5.844, 17.42], [4.529, 4.354, 17.467], [11.022, 6.585, 17.506], [3.665, 3.356, 19.278], [5.824, 4.104, 19.278], [6.255, 6.348, 19.278], [7.982, 4.852, 19.278], [8.414, 7.095, 19.278], [10.142, 5.6, 19.278], [7.551, 2.608, 19.278], [7.119, 7.345, 21.063], [6.255, 2.857, 21.063], [6.687, 5.101, 21.063], [8.414, 3.605, 21.063], [8.846, 5.849, 21.063], [4.528, 4.353, 21.063], [11.005, 6.597, 21.063]]}, "work_of_adhesion_is_capped": "The calculated work to part is larger than the metal's own work of cohesion, so the work of adhesion is the latter. The work to part is the interface's, and a margin of under about 0.1 J/m² doesn't settle which would break first.", "run_times": ["search of a film's placings with PET-MAD (64 atoms): 43 s on 16 vCPUs (AMD EPYC).", "r²SCAN+rVV10 relaxation of a slab, 5 runs (28 to 64 atoms): 17 to 84 s each on 16 vCPUs (AMD EPYC, Intel Xeon)."]}